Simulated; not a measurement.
{"formula": "SrNi3Ti4O12", "space_group": "Im-3", "property": "magnetic ordering temperature, exchange couplings and magnons", "method": {"name": "r²SCAN+U (U = 2.4 eV on Ni and 1.4 eV on Ti) fit to collinear orders' energies, with a classical Monte Carlo", "program": "The DFT code and UppASD 6.0.2", "known_error": "On oxides and fluorides with a U it was mostly too low, and came within a quarter of the measured ordering temperature for 7 of 9 in our first test but only 1 of 11 in a second, where it gave 0.1 to 2 times the measured one, and it was far too high for a ferromagnetic iodide."}, "notes": ["These values belong to the calculated collinear order, which may well not be the real one, and another order would have others.", "The couplings are from the energies of collinear orders, with the relaxed crystal held. 12 runs were made, in cells of up to 40 atoms. The k-meshes have 27 to 64 points.", "The model leaves out anisotropy, which can hold a collinear order against a small gain.", "The Curie–Weiss temperature is much rougher than an ordering temperature, and can have the wrong sign where couplings compete.", "A coupling's neighbours are the number of such pairs that an atom of its first site has, on average.", "With the same couplings, quantum spins S would have mean-field and Curie–Weiss temperatures (S + 1)/S times as large as these classical ones.", "With a U the couplings and magnons may still be too strong. Classical spins order too low, which can hide that in the temperature.", "The remaining notes are on the crystal's structure and ground state.", "In our tests on oxides of divalent Mn or Ni, the gap in r²SCAN with a U was mostly too narrow, by up to 1.8 eV.", "r²SCAN+U can choose the wrong magnetic order, or give one to a crystal that really has none."], "caution": "Some of these results are doubtful; see the notes after them.", "values": {"curie_temperature_K": null, "mean_field_temperature_K": null, "curie_weiss_temperature_K": 6.2, "model_keeps_the_order": false, "magnon_bandwidth_meV": null, "mean_spins_with_what_they_induce_μB": {"Ni": 2.0}, "chief_couplings": [{"pair": "Ni–Ni", "distance_Å": 3.73, "neighbours": 4, "J_meV": 0.94}, {"pair": "Ni–Ni", "distance_Å": 5.27, "neighbours": 8, "J_meV": -0.06}, {"pair": "Ni–Ni", "distance_Å": 6.46, "neighbours": 8, "J_meV": -0.13}, {"pair": "Ni–Ni", "distance_Å": 7.46, "neighbours": 2, "J_meV": -0.24}, {"pair": "Ni–Ni", "distance_Å": 7.46, "neighbours": 2, "J_meV": -0.09}]}, "structure": {"cell": {"a": 7.46}, "sites": [["Sr", "2a", 0, 0, 0], ["Ni", "6b", 0, 0.5, 0.5], ["Ti", "8c", 0.25, 0.25, 0.25], ["O", "24g", 0, 0.1855, 0.3038]], "relaxed_in": "r²SCAN+U (U = 2.4 eV on Ni and 1.4 eV on Ti)", "starting_structure": "a calculated one from the Open Quantum Materials Database"}, "ground_state": {"method": "r²SCAN+U", "program": "dft", "energy_above_hull_meV_per_atom": 70, "magnetic_order": "ferromagnetic", "kind_of_order_is_decided_in_this_method": false}, "notes_on_the_results": {"notes": ["They are fitted to E = −Σ J e·e over pairs of unit vectors, so a positive J favours parallel spins. There are 6 couplings, out to 7.5 Å, which take in those of longer bonds. Of the couplings, 1 is too small to tell from none, and taken as none. The fit misses the energies by 0.01 meV per spin, where those energies span 2.8 meV per spin. One of the orders lies 0.09 meV per spin below the calculated order.", "All of one atom's couplings add up to: Ni +1.59 meV.", "Cooled in UppASD, the model ends in a spiral or canted state, 0.49 meV per spin below this order. That gain is 38.2% of the cooled state's energy. In that state the Ni–Ni pairs at 3.73 Å that are parallel in this order have a mean cosine of +0.58, and the Ni–Ni pairs at 6.46 Å that are parallel in this order have a mean cosine of −0.43.", "In a classical Monte Carlo (UppASD) the cooled state orders at 2.9 K, against 10 K in mean field. Since that state isn't the collinear order that was calculated, neither of its temperatures is given as a value.", "The remaining notes are on the crystal's structure and ground state.", "The magnetic order is undecided, since the lowest states are too close to rank with confidence.", "The gap depends on the order: in r²SCAN+U and on the same k-points, another state, with opposed spins and no net moment, has a gap that is 0.14 eV wider."]}, "run_times": {"this_property": ["r²SCAN+U single point, 8 runs (40 atoms, spin-polarised): from 14 s (3×3×3 k-mesh) to 34 s (30 k-points) on 16 vCPUs (AMD EPYC), summing to 3.3 min.", "r²SCAN+U single point, 4 runs (spin-polarised): from 13 s (20 atoms, 4×4×4 k-mesh) to 21 s (40 atoms, 3×3×3 k-mesh) on 4 vCPUs (AMD EPYC), summing to 73 s.", "UppASD, classical Heisenberg Monte Carlo temperature scan with the model's ground state (3 spins and 36 couplings per cell, supercells of some thousands of spins): 25 s on 16 vCPUs (Intel Xeon).", "Together these used 64 vCPU-minutes."]}}